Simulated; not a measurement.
{"material": "amorphous InGaZnO₄", "defect": "S in place of O", "method": "These results are calculated by density functional theory, in the hybrid HSE06 unless a key names another functional. The film is modelled by 6 periodic cells, with no surface, which were chosen from 8 for a low energy and a wide gap. First the learned potential PET-MAD-S 1.6 quenched them from the melt at about 60 K/ps, with springs to keep hot anions from pairing. r²SCAN then aged each by keeping whichever of over 100 local disturbances lowered it, and r²SCAN+rVV10 relaxed it to zero stress. Plain r²SCAN then relaxed its atoms once more. Each site is a random O atom of a cell. The film only relaxes about the defect, and isn't melted or annealed with it, so an impurity that was there during growth may be bonded otherwise. Our plane-wave PAW DFT code relaxed each charge at fixed volume and spin, first in r²SCAN (500 eV) from distorted starts and from the neighbouring charges' structures, and then in HSE06 (450 eV) from the best of those, at the k-point (¼, ¼, ¼), with Γ too for the band edges. Spin–orbit coupling and zero-point motion are left out. Charged cells have Kumagai and Oba's correction, and vertical levels that of Gake et al., both in our own code, with the film's dielectric constants from perturbation theory in r²SCAN, at Γ in one to three of its cells.", "known_error": "In our tests, mostly on vacancies, H and main-group guests in oxides and nitrides, a site's thermodynamic level in HSE06 moved by 0.05 eV in VASP at the same structures (root mean square), by 0.2 in a cell four times as large, and by 0.2 with 60% more starts, which moved a mean of six sites by 0.1. Most hardly moved, and a few by 1 eV or more. Those starts moved HSE06's vertical levels by 0.4 eV, and formation energies in both HSE06 and r²SCAN by 0.2, apart from two sites in Si₃N₄. Where we compared them, HSE06's gaps of such cells lay from about 1.5 eV under measured ones (SiO₂ and AlN) to about 1 over (Nb₂O₅), so whether a level near an edge is in a real film's gap isn't settled.", "check_against_measurements": "In HSE06, eleven vertical levels in amorphous oxides were 0.9 eV from measured absorption, photoemission and detrapping energies (root mean square), which misses our bar of 0.6, though an absorption also has the attraction that these leave out. The error in a change was 1.2 eV, against 2.1 for predicting none. HSE06's thermodynamic levels in two silicate glasses failed against redox potentials in melts: under 80% of pairs were in order, and changes were worse than predicting none. A melt compensates each charge and these cells don't, and the errors follow the defect's charge, by about 1 eV for each unit.", "definitions": "A level is the Fermi level at which two relaxed charges are equal in energy, whatever barrier lies between them. A vertical level keeps the atoms of its first charge, and has no attraction between electron and hole. Each method's edges are its own highest filled and lowest empty levels of the same cell with nothing added. They can be tail states, and they and the film's own traps can lie on the miscoordinated atoms that a fast quench leaves. U is the level at which a charge gains an electron less that at which it loses one. It is given only at sites where every carrier is on or beside the defect, so its mean needn't be the difference of the mean levels. A carrier counts as spread if under about half of it lies in a sphere of 15 atoms' volume. So small a cell can't hold a shallow, hydrogen-like state. A state with no unpaired electron is spin-restricted. Each method has its own state of each charge, which is the lowest that it found, except that one with a spread carrier has to be 0.7 eV lower to count, and one with a carrier trapped elsewhere 0.5 eV. Charges that weren't tried can be lower, as the film itself can trap further carriers. A bond is any contact within 0.45 Å of the covalent radii's sum that no third atom bridges at over 80°. Formation energies have the Fermi level at the method's own valence edge, and exchange atoms with orthorhombic S₈ and O₂ molecules. They leave out what the glass itself gained, where undoing the defect shows a gain. An atom's spin or share is that in its Voronoi cell.", "charges_tried": ["+2", "+1", "0", "−1"], "site": "4 of 6", "place_angstrom": [3.21, 2.49, 10.66], "bonds_of_the_O_that_was_there_in_r2scan": "Zn at 1.97, Zn at 2.01, Zn at 2.06, In at 2.07 Å", "the_host_cells_atoms_by_number_of_bonds_in_r2scan": {"Ga": {"4": 9, "5": 5, "6": 1}, "In": {"5": 5, "6": 10}, "O": {"3": 24, "4": 36}, "Zn": {"4": 11, "5": 4}}, "structure_before_relaxing_made_from_the_r2scan_host": {"lattice_angstrom": [[10.903, -0.011, -0.027], [-0.012, 10.698, -0.102], [-0.027, -0.1, 10.955]], "positions_angstrom": {"Ga1": [5.69, 5.49, 4.15], "Ga2": [9.83, 1.01, 4.79], "Ga3": [9.52, 4.23, 11.1], "Ga4": [4.11, -0.54, 3.29], "Ga5": [3.78, 9.61, 0.17], "Ga6": [2.34, 6.7, 9.95], "Ga7": [9.78, 8.36, 5.24], "Ga8": [8.16, 7.44, -0.08], "Ga9": [10.02, 4.22, 5.88], "Ga10": [1.46, 1.82, 6.13], "Ga11": [1.55, 4.39, 7.52], "Ga12": [-0.01, 6.71, 0.47], "Ga13": [7.14, 2.9, 5.71], "Ga14": [5.01, 8.21, 5.47], "Ga15": [5.27, 1.11, 8.09], "In16": [8.59, 1.51, 8.51], "In17": [2.72, 9.09, 8.07], "In18": [6.26, 4.55, 12.26], "In19": [7.21, 10.22, 10.59], "In20": [3.75, 6.66, 1.92], "In21": [1.58, 0.93, 1.96], "In22": [7.14, 10.53, 5.3], "In23": [9.68, 1.56, 0.81], "In24": [7.26, 4.57, 8.95], "In25": [11.16, 9.44, 10.3], "In26": [0.88, 8.36, 2.6], "In27": [9.12, 5.59, 3.28], "In28": [4.13, 5.8, 7.1], "In29": [4.2, 4.17, -1.23], "In30": [3.87, 2.98, 3.33], "O31": [9.85, 7.59, 10.16], "O32": [10.76, 5.06, 7.33], "O33": [8.02, 0.63, 1.49], "O34": [9.54, 3.87, 1.92], "O35": [7.96, 1.67, 4.49], "O36": [6.08, 3.6, 10.45], "O37": [9.01, 0.54, 6.68], "O38": [3.69, 0.23, 8.37], "O39": [5.23, 7.38, 3.78], "O40": [9.3, 10.7, 9.89], "O41": [10.69, 9.85, 1.39], "O42": [1.63, 2.57, 7.81], "O43": [3.7, 7.79, 6.78], "O44": [4.45, 4.93, 2.85], "O45": [3.91, 9.66, 4.97], "O46": [2.21, 10.51, 0.02], "O47": [7.72, 8.63, 1.25], "O48": [5.56, 3.63, 4.93], "O49": [2.52, 4.99, 6.0], "O50": [9.61, 8.48, 7.1], "O51": [2.04, 9.99, 3.12], "O52": [8.32, 4.37, 5.25], "O53": [5.74, 2.71, 2.07], "O54": [2.07, 6.73, 3.03], "O55": [0.3, 5.04, -0.19], "O56": [-0.04, 4.95, 4.36], "O57": [3.71, 8.11, 9.82], "O58": [3.05, 5.4, 11.16], "O59": [10.59, 1.43, 3.07], "O60": [8.25, 6.23, 7.98], "O61": [0.65, 8.06, 4.85], "O62": [8.11, 5.48, 10.88], "O63": [6.79, 0.59, 8.94], "O64": [1.24, 7.59, 8.7], "O65": [5.65, 6.68, 0.85], "O66": [0.68, 2.01, 0.3], "O67": [3.73, 1.06, 2.41], "O68": [1.96, 3.17, 2.44], "O69": [5.79, 6.15, 5.9], "O70": [6.55, 8.85, 6.33], "O71": [7.79, 3.18, 7.49], "O72": [5.41, 5.67, 8.77], "O73": [10.7, 2.55, 5.58], "O74": [2.7, 5.26, 8.66], "O75": [1.02, 10.36, 8.58], "O76": [4.71, 2.93, 8.02], "O77": [8.9, 2.84, 10.13], "O78": [7.13, 5.43, 2.98], "O79": [0.73, 0.15, 5.84], "O80": [7.06, 8.27, 9.62], "O81": [9.15, 9.87, 4.26], "O82": [2.93, 2.13, 5.09], "O83": [6.08, 10.27, 3.39], "O84": [8.66, 7.05, 4.75], "O85": [10.09, 7.01, 2.05], "O86": [5.94, 1.32, 6.31], "O87": [4.17, 8.82, 1.79], "O88": [1.47, 7.77, 0.44], "O89": [5.23, 10.69, 0.02], "Zn90": [7.69, 8.19, 7.76], "Zn91": [10.29, 6.86, 8.16], "Zn92": [1.55, 6.1, 4.72], "Zn93": [0.2, 3.35, 3.21], "Zn94": [1.78, 3.77, 0.58], "Zn95": [10.51, 10.23, 7.29], "Zn96": [5.43, 7.18, 9.97], "Zn97": [4.33, 2.7, 6.2], "Zn98": [8.96, 9.74, 2.29], "Zn99": [1.98, 9.57, 5.04], "Zn100": [7.74, 6.07, 6.13], "Zn101": [6.83, 1.35, 2.84], "Zn102": [2.18, 1.23, 9.48], "Zn103": [4.72, 1.74, 0.7], "Zn104": [6.16, 8.3, 2.34], "S105": [3.21, 2.49, 10.66]}}, "gap_in_hse06_ev": 2.78, "gap_in_r2scan_ev": 1.63, "levels": [{"charges": "+2/+1", "above_valence_edge_in_hse06_ev": 2.7, "below_conduction_edge_in_hse06_ev": 0.08, "above_valence_edge_in_r2scan_ev": 1.51}, {"charges": "+1/0", "above_valence_edge_in_hse06_ev": 0.86, "below_conduction_edge_in_hse06_ev": 1.93, "above_valence_edge_in_r2scan_ev": 0.22}, {"charges": "0/−1", "above_valence_edge_in_hse06_ev": 3.73, "below_conduction_edge_in_hse06_ev": -0.94, "above_valence_edge_in_r2scan_ev": 2.65, "notes_on_hse06": ["Here it lies above the conduction edge, so charge −1 is at best metastable.", "Here a carrier lies mainly on the film's atoms beyond the defect's first neighbours at charge −1, in a trap that the film has anyway or that the defect made."]}, {"charges": "+2/0", "above_valence_edge_in_hse06_ev": 1.78, "below_conduction_edge_in_hse06_ev": 1.0, "above_valence_edge_in_r2scan_ev": 0.86}], "vertical_levels": [{"from_charge": "+1", "to_charge": "0", "above_valence_edge_in_hse06_ev": 1.8, "below_conduction_edge_in_hse06_ev": 0.99}, {"from_charge": "0", "to_charge": "+1", "above_valence_edge_in_hse06_ev": 0.09, "below_conduction_edge_in_hse06_ev": 2.69}], "u_by_charge_in_hse06_ev": {"+1": -1.84}, "states_in_hse06": [{"charge": "+2", "unpaired_electrons": 0, "carriers": "on or beside the defect", "lowest_of_the_charges_tried_at_fermi_levels": "below 1.78 eV", "formation_energy_in_r2scan_ev": -0.03, "correction_included_in_hse06_ev": 0.47, "bonds_of_the_added_S": "O at 1.66, Zn at 2.32, Zn at 2.37, In at 2.53 Å", "new_bonds_between_anions": ["O76–S105 at 1.66 Å"], "unpaired_electrons_tried_in_either_method": [0, 2], "starts": {"HSE06": 1, "r²SCAN": 16}, "largest_force_ev_per_angstrom": 0.038, "relaxed_positions_of_atoms_that_moved_over_0.15_angstrom": {"Ga1": [5.76, 5.34, 4.11], "Ga3": [10.31, 3.53, 11.06], "Ga4": [3.96, -0.52, 3.36], "Ga6": [2.17, 6.7, 10.02], "Ga8": [7.2, 7.21, 0.13], "Ga11": [1.63, 4.42, 7.66], "Ga12": [-0.76, 6.71, 0.24], "Ga13": [7.27, 2.99, 5.71], "Ga14": [5.11, 8.1, 5.51], "Ga15": [5.27, 0.67, 8.22], "In17": [2.59, 8.91, 8.02], "In18": [7.27, 3.88, 12.25], "In20": [4.07, 6.78, 2.08], "In21": [1.64, 1.06, 1.89], "In22": [7.19, 10.53, 5.48], "In23": [9.64, 1.04, 1.19], "In24": [7.66, 4.64, 8.98], "In25": [10.99, 9.39, 10.27], "In26": [0.98, 8.28, 2.34], "In28": [4.19, 5.62, 7.11], "In29": [4.7, 4.96, -0.62], "O31": [9.7, 7.78, 9.83], "O33": [7.65, 0.99, 1.29], "O34": [9.39, 3.76, 1.79], "O36": [6.43, 3.71, 10.44], "O38": [3.6, -0.02, 8.27], "O39": [5.4, 7.4, 3.72], "O41": [10.5, 9.81, 1.38], "O43": [4.13, 7.75, 7.13], "O44": [4.21, 5.01, 3.21], "O45": [3.75, 9.34, 4.93], "O47": [7.52, 8.69, 1.26], "O48": [5.61, 3.52, 5.05], "O54": [2.06, 6.57, 2.82], "O55": [0.36, 5.2, 0.12], "O57": [3.55, 8.13, 9.86], "O58": [3.07, 5.69, 11.37], "O60": [8.35, 6.25, 7.85], "O61": [0.65, 7.99, 4.68], "O62": [8.36, 5.73, 10.99], "O63": [6.91, 0.3, 8.84], "O64": [1.29, 7.38, 8.49], "O65": [5.63, 6.46, 0.64], "O66": [0.37, 2.06, 0.39], "O70": [6.67, 8.75, 6.35], "O71": [7.6, 3.1, 7.51], "O72": [5.6, 5.7, 8.66], "O73": [10.72, 2.59, 5.42], "O74": [2.84, 5.24, 8.79], "O76": [4.63, 2.46, 8.55], "O77": [9.16, 3.22, 9.69], "O78": [7.15, 5.25, 2.91], "O80": [6.87, 8.25, 9.6], "O83": [5.93, 10.4, 3.61], "O85": [9.96, 7.17, 2.05], "O86": [5.79, 1.07, 6.48], "O88": [1.1, 7.77, 0.29], "O89": [5.19, 10.66, -0.16], "Zn90": [7.92, 8.22, 7.94], "Zn93": [0.12, 3.26, 3.31], "Zn94": [1.75, 4.98, 1.57], "Zn96": [5.21, 7.66, 8.88], "Zn97": [4.45, 2.37, 6.22], "Zn98": [9.06, 8.97, 2.42], "Zn99": [1.83, 9.55, 4.93], "Zn101": [6.77, 1.33, 2.98], "Zn102": [2.08, 1.06, 9.22], "Zn103": [4.96, 1.68, 0.75], "Zn104": [6.17, 8.75, 2.6], "S105": [3.71, 2.56, 9.92]}}, {"charge": "+1", "unpaired_electrons": 1, "carriers": "on or beside the defect", "formation_energy_in_r2scan_ev": 1.49, "correction_included_in_hse06_ev": 0.24, "bonds_of_the_added_S": "Zn at 2.29, Zn at 2.33, In at 2.45 Å", "atoms_with_most_spin": [{"atom": "S105", "spin": 0.62}, {"atom": "O76", "spin": 0.18, "from_the_added_atom_angstrom": 2.9, "bonds": "Ga at 1.90, Zn at 1.95, In at 2.23 Å"}], "unpaired_electrons_tried_in_either_method": [1], "starts": {"HSE06": 1, "r²SCAN": 20}, "largest_force_ev_per_angstrom": 0.021, "relaxed_positions_of_atoms_that_moved_over_0.15_angstrom": {"Ga1": [5.78, 5.36, 4.09], "Ga3": [10.32, 3.51, 11.11], "Ga8": [7.67, 7.46, 0.04], "Ga10": [1.43, 1.86, 5.98], "Ga12": [-0.61, 6.63, 0.32], "In18": [7.27, 3.72, 12.27], "In20": [4.19, 6.72, 1.97], "In23": [9.64, 0.94, 1.14], "In24": [7.65, 4.67, 9.07], "In26": [1.06, 8.24, 2.37], "In29": [4.48, 4.41, -1.08], "O31": [9.66, 7.76, 10.0], "O33": [7.67, 1.3, 1.16], "O34": [9.42, 3.82, 1.84], "O36": [6.35, 3.75, 10.47], "O38": [3.69, 0.11, 8.24], "O39": [5.43, 7.41, 3.67], "O42": [1.53, 2.57, 7.67], "O44": [4.26, 5.0, 3.14], "O45": [3.82, 9.48, 4.93], "O46": [2.05, 10.45, 0.13], "O47": [7.73, 8.96, 1.22], "O54": [2.14, 6.5, 2.76], "O55": [0.47, 5.12, 0.12], "O57": [3.56, 8.15, 9.84], "O58": [3.3, 5.64, 11.23], "O61": [0.7, 7.94, 4.72], "O62": [8.44, 5.71, 11.01], "O65": [5.89, 7.08, 0.67], "O66": [0.34, 2.04, 0.46], "O73": [10.71, 2.58, 5.39], "O76": [4.54, 2.83, 8.21], "O77": [9.14, 3.24, 9.77], "O78": [7.13, 5.23, 2.83], "O80": [6.96, 8.4, 9.54], "O85": [10.0, 7.16, 2.1], "O88": [1.14, 7.67, 0.33], "Zn92": [1.62, 6.04, 4.61], "Zn93": [0.08, 3.25, 3.25], "Zn94": [1.94, 4.93, 1.5], "Zn96": [5.3, 7.35, 9.75], "Zn98": [9.17, 8.99, 2.48], "Zn102": [2.16, 1.17, 8.94], "Zn103": [4.81, 1.63, 0.87], "Zn104": [6.17, 8.64, 2.33], "S105": [3.02, 2.47, 10.63]}}, {"charge": "0", "unpaired_electrons": 0, "lowest_of_the_charges_tried_at_fermi_levels": "above 1.78 eV", "formation_energy_in_r2scan_ev": 1.7, "bonds_of_the_added_S": "Zn at 2.27, Zn at 2.28, In at 2.40 Å", "unpaired_electrons_tried_in_either_method": [0], "starts": {"HSE06": 1, "r²SCAN": 11}, "largest_force_ev_per_angstrom": 0.014, "relaxed_positions_of_atoms_that_moved_over_0.15_angstrom": {"Ga1": [5.76, 5.35, 4.08], "Ga3": [10.28, 3.47, 11.14], "Ga8": [7.67, 7.45, 0.04], "Ga12": [-0.61, 6.6, 0.34], "In18": [7.24, 3.77, 12.26], "In20": [4.15, 6.69, 1.97], "In23": [9.62, 0.86, 1.19], "In24": [7.63, 4.64, 9.06], "In25": [11.09, 9.32, 10.24], "In26": [1.07, 8.24, 2.35], "In29": [4.43, 4.28, -1.13], "O31": [9.65, 7.72, 10.01], "O33": [7.66, 1.24, 1.16], "O34": [9.37, 3.8, 1.87], "O36": [6.35, 3.71, 10.45], "O38": [3.72, 0.16, 8.22], "O39": [5.4, 7.39, 3.68], "O41": [10.56, 9.72, 1.37], "O42": [1.55, 2.57, 7.67], "O43": [3.84, 7.74, 6.85], "O44": [4.24, 4.98, 3.13], "O45": [3.81, 9.46, 4.94], "O46": [2.04, 10.41, 0.16], "O47": [7.73, 8.93, 1.22], "O54": [2.11, 6.48, 2.74], "O55": [0.44, 5.08, 0.14], "O57": [3.56, 8.17, 9.85], "O58": [3.3, 5.65, 11.21], "O59": [10.56, 1.28, 3.11], "O61": [0.7, 7.92, 4.71], "O62": [8.42, 5.69, 11.01], "O65": [5.89, 7.09, 0.7], "O66": [0.26, 1.99, 0.51], "O68": [1.86, 3.23, 2.58], "O73": [10.7, 2.56, 5.43], "O77": [9.14, 3.22, 9.76], "O78": [7.11, 5.27, 2.82], "O80": [6.95, 8.37, 9.54], "O85": [10.0, 7.12, 2.11], "O88": [1.13, 7.64, 0.32], "Zn92": [1.62, 5.99, 4.57], "Zn93": [0.04, 3.22, 3.3], "Zn94": [1.97, 4.82, 1.44], "Zn96": [5.28, 7.29, 9.79], "Zn98": [9.15, 8.93, 2.5], "Zn99": [1.86, 9.51, 4.96], "Zn102": [2.25, 1.24, 9.04], "Zn103": [4.81, 1.66, 0.81], "Zn104": [6.15, 8.61, 2.31], "S105": [2.97, 2.52, 10.78]}}, {"charge": "−1", "unpaired_electrons": 1, "carriers": "some trapped elsewhere in the film", "formation_energy_in_r2scan_ev": 4.36, "correction_included_in_hse06_ev": 0.05, "bonds_of_the_added_S": "Zn at 2.26, Zn at 2.30, In at 2.47 Å", "shortest_new_or_shortened_unbridged_contacts_between_the_films_cations": ["In17–Zn99 at 2.88 Å"], "atoms_with_most_spin": [{"atom": "In17", "spin": 0.27, "from_the_added_atom_angstrom": 5.1, "bonds": "O at 2.17, O at 2.19, O at 2.21, O at 2.30, O at 2.34, Zn at 2.88 Å"}, {"atom": "Zn99", "spin": 0.15, "from_the_added_atom_angstrom": 6.8, "bonds": "O at 1.98, O at 1.98, O at 1.99, O at 2.03, In at 2.88 Å"}], "other_minima": [{"uncorrected_energy_over_this_in_hse06_ev": -0.13, "unpaired_electrons": 1, "carriers": "some spread over the cell"}], "unpaired_electrons_tried_in_either_method": [1], "starts": {"HSE06": 4, "r²SCAN": 11}, "largest_force_ev_per_angstrom": 0.028, "relaxed_positions_of_atoms_that_moved_over_0.15_angstrom": {"Ga1": [5.77, 5.31, 4.09], "Ga3": [10.22, 3.5, 11.15], "Ga4": [3.93, -0.56, 3.42], "Ga6": [2.23, 6.81, 9.95], "Ga8": [7.13, 7.2, 0.1], "Ga10": [1.42, 1.86, 5.99], "Ga12": [-0.74, 6.7, 0.23], "Ga14": [5.12, 8.0, 5.56], "Ga15": [5.26, 1.36, 8.16], "In17": [2.67, 9.11, 7.82], "In18": [7.14, 4.04, 12.19], "In20": [4.09, 6.72, 2.03], "In21": [1.66, 1.08, 1.91], "In22": [7.17, 10.48, 5.48], "In23": [9.61, 0.92, 1.2], "In24": [7.63, 4.63, 8.99], "In26": [0.99, 8.27, 2.35], "In28": [4.35, 5.34, 7.15], "In29": [4.54, 4.7, -0.78], "O31": [9.71, 7.78, 9.81], "O33": [7.65, 0.82, 1.35], "O34": [9.28, 3.79, 1.84], "O36": [6.37, 3.59, 10.38], "O38": [3.74, 0.31, 8.24], "O39": [5.39, 7.36, 3.75], "O41": [10.46, 9.72, 1.36], "O42": [1.57, 2.61, 7.65], "O43": [4.15, 7.62, 7.14], "O44": [4.22, 4.98, 3.17], "O45": [3.81, 9.3, 4.98], "O46": [2.05, 10.44, 0.23], "O47": [7.45, 8.63, 1.25], "O48": [5.67, 3.5, 4.85], "O50": [9.72, 8.49, 7.0], "O54": [2.07, 6.52, 2.78], "O55": [0.31, 5.15, 0.16], "O57": [3.57, 8.25, 9.8], "O58": [3.09, 5.77, 11.28], "O60": [8.38, 6.22, 7.84], "O61": [0.63, 7.93, 4.64], "O62": [8.33, 5.73, 10.93], "O63": [6.72, 0.8, 9.05], "O64": [1.29, 7.59, 8.53], "O65": [5.67, 6.27, 0.66], "O66": [0.25, 2.03, 0.49], "O68": [1.84, 3.27, 2.53], "O69": [5.8, 6.02, 5.81], "O70": [6.68, 8.72, 6.38], "O72": [5.64, 5.72, 8.78], "O73": [10.68, 2.57, 5.42], "O74": [2.8, 5.29, 8.77], "O76": [4.64, 3.17, 7.82], "O77": [9.14, 3.23, 9.73], "O80": [6.85, 8.29, 9.57], "O83": [5.93, 10.38, 3.63], "O85": [9.94, 7.12, 2.05], "O88": [1.08, 7.72, 0.29], "Zn90": [7.96, 8.16, 7.93], "Zn92": [1.63, 6.03, 4.61], "Zn93": [0.06, 3.23, 3.32], "Zn94": [1.81, 4.92, 1.45], "Zn96": [5.18, 7.65, 8.82], "Zn97": [4.39, 2.49, 6.04], "Zn98": [9.01, 8.9, 2.39], "Zn99": [1.85, 9.44, 5.08], "Zn101": [6.76, 1.32, 2.98], "Zn102": [2.24, 1.32, 9.06], "Zn103": [4.9, 1.69, 0.73], "Zn104": [6.14, 8.73, 2.62], "S105": [3.11, 2.64, 10.73]}}]}